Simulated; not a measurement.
{"formula": "Y4Pd3Cu", "space_group": "Pmm2", "property": "orbital make-up of the electronic states", "method": {"name": "r²SCAN, with Löwdin's projections of the states", "program": "our DFT code", "known_error": "In our tests on 61 crystals, our DFT code and VASP agreed within 0.05 eV on a centre and 1 point on a share nine times in ten, but another choice of orbitals often changes a share by 10 to 60% of itself, and typically moves a centre by 0.1 eV, or by 0.3 for an early metal's d and 0.7 for a metal's p."}, "notes": ["Our DFT code projects the states on free atoms' orbitals, made orthogonal by Löwdin's method, and our own script averages over energy, so counts and shares are approximate.", "A shell's centre is the mean energy of the middle 80% of its filled states, over all its element's atoms, and its marks are the means around their 10% and 90% points. Its count includes its share of the bonds, so a formally empty shell has one too.", "Energies are from the Fermi level, and states are counted down to −12 eV, or −17 for Y 4d. A shell may have gaps between its marks, so its centre is a mean and needn't be a level. Weight in a distant band can pull a mark far out, and the centre too.", "Densities of states are of both spins, and are converged to about 5%, except beside narrow peaks and in dips. Those at the Fermi level are averaged over about 0.1 eV, so beside a steep edge they take in its tail.", "The rest of the states lies in shells that aren't named, such as most elements' outer s, or in no orbital, as between the atoms. Most metals' empty p shells aren't projected on, so their neighbours' counts and shares take in part of that weight.", "The d shell of Y is wide enough to take in part of the neighbours' states, so its weight in the filled states and at the Fermi level can be too high."], "structure": {"cell": {"a": 3.746, "b": 4.522, "c": 10.474}, "sites": [["Y", "1a", 0, 0, 0], ["Y", "1b", 0, 0.5, 0.2755], ["Y", "1c", 0.5, 0, 0.4995], ["Y", "1d", 0.5, 0.5, 0.7751], ["Pd", "1a", 0, 0, 0.7238], ["Pd", "1b", 0, 0.5, 0.5518], ["Pd", "1c", 0.5, 0, 0.2139], ["Cu", "1d", 0.5, 0.5, 0.061]], "relaxed_in": "r²SCAN", "starting_structure": "a calculated one from the Alexandria database"}, "values": {"filled_shells": {"Y 4d": {"electrons_per_atom": 2.0, "centre_eV": -2.12, "lower_mark_eV": -4.2, "upper_mark_eV": -0.2}, "Pd 4d": {"electrons_per_atom": 9.3, "centre_eV": -3.47, "lower_mark_eV": -4.3, "upper_mark_eV": -2.5}, "Cu 3d": {"electrons_per_atom": 9.7, "centre_eV": -3.22, "lower_mark_eV": -3.9, "upper_mark_eV": -2.7}}, "states_at_the_fermi_level_per_eV_per_atom": 0.64, "mean_states_per_eV_per_atom_in_ranges_from_the_fermi_level": {"−1.5 to 0 eV": 0.42, "−0.3 to 0 eV": 0.66, "0 to 0.3 eV": 0.59, "0 to 1.5 eV": 0.84}, "shares_at_the_fermi_level_percent": {"Y 4d": 66, "Pd 4d": 6, "Cu 3d": 1, "the rest": 27}, "states_at_the_fermi_level_per_eV_per_atom_of_its_element": {"Y 4d": 0.84, "Pd 4d": 0.1, "Cu 3d": 0.062}}, "ground_state": {"method": "r²SCAN", "program": "our DFT code", "energy_above_hull_meV_per_atom": 1, "magnetic_order": "none"}, "notes_on_the_results": {"notes": ["Within 1.5 eV of the Fermi level the density of states, per eV and atom and averaged over about 0.1 eV, is highest (1.04) at +1.00 eV. Within 1.5 eV of the Fermi level it is lowest (0.11) at −1.40 eV."]}, "run_times": {"this_property": ["Our DFT code, r²SCAN single point with density of states (8 atoms, 320 k-points, 1,890-point k-mesh for the density of states): 49 s on 16 vCPUs (AMD EPYC)."]}}